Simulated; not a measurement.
{"material": "amorphous SiO₂/largely crystalline HfO₂ with an oxide layer of 75% Lu and 25% Ti", "family": "dipole layers between amorphous silica and largely crystalline hafnia", "design": {"dopant": "Lu", "codopant": "Ti", "share": 25}, "added_cations_1e14_per_cm2": {"Lu": 5.44, "Ti": 1.81}, "method": "Learned potentials made this structure. NEP89 quenched the two films, and PET-MAD relaxed them, and then, with every mass set to 25 u, melted the middle of the stack at 5000 K, held it at 3200 K for 4.5 ps, cooled it to 1400 K in 9 ps and then to 100 K, and relaxed it. r²SCAN at 500 eV (PAW, Γ point, dipole correction) then relaxed it for up to 12 steps, towards 0.12 eV/Å. Atoms tagged 0 stayed where the potentials put them, and those tagged 2 moved as one body. The undoped stacks' and crystalline oxides' values were calculated beforehand in the DFT code, with the same PAW files. A threshold shift is the vacuum step of a blank, which is the same stack with a layer of HfO₂, less this stack's.", "check_against_measurements": "This method missed its check: for six elements, differences between mean shifts were 0.32 V off, where 0.25 was allowed and predicting no change gives 0.44. That supports a large change's direction, and not its size. The other quantities are unchecked. No measured shift was compared for Lu. Measured with Ti alone, in other stacks: about +0.25 V for 1 nm of its oxide (Maeng et al., Applied Physics Letters 96, 082905, 2010).", "limits": "There is no silicon channel, gate metal or fixed charge, and the layer was put at the interface by hand. The potentials have no explicit long-range electrostatics. PET-MAD's energies favour large dipoles more than r²SCAN's do, so it probably exaggerates differences between layers. The slab's free faces can set its gap. The melt's height is fixed by an assumed volume for each oxide, which the added thickness mostly repeats.", "note": "This is one small glass. Its step scatters from glass to glass by 0.6 to 1.2 V, depending on the layer, so only the mean of many is a prediction. A state's shares are as the DFT code divides it among the atoms, and another division would give other shares.", "zero_of_the_shifts": "The blank only adds HfO₂ to HfO₂, which should shift nothing, yet its vacuum step lies 0.26 ± 0.05 V from that of the stack with no layer, for an unknown cause. So the zero of these shifts is unsure by about that much, and those from the blank were mostly more negative than the measured ones. This layer's mean shift is negative from the blank and positive from the stack with no layer, so the calculation doesn't show which way it moves a threshold.", "threshold_shift_of_all_cells_V": {"mean": -0.221, "standard_error": 0.071, "cells": 128, "mean_from_the_stack_with_no_layer": 0.044}, "r2SCAN": {"vacuum_step_hafnia_less_silica_eV": -0.987, "slab_gap_eV": 3.289, "highest_filled_state_shares": {"O": 0.94, "Si": 0.0, "Hf": 0.04, "Ti": 0.0, "Lu": 0.02}, "lowest_empty_state_shares": {"O": 0.23, "Si": 0.0, "Hf": 0.06, "Ti": 0.7, "Lu": 0.01}, "threshold_shift_V": -0.709, "largest_force_left_eV_per_angstrom": 0.099, "dopants": {"Lu": {"effective_coordination_number": 5.17, "oxygen_bond_angstrom": 2.202, "share_of_its_oxygens_on_Si": 0.27, "share_of_its_oxygens_on_Hf": 0.55}, "Ti": {"effective_coordination_number": 4.82, "oxygen_bond_angstrom": 1.906, "share_of_its_oxygens_on_Si": 0.0, "share_of_its_oxygens_on_Hf": 0.82}}, "Si_O_Si_bridges": 46, "oxygens_on_one_Si": 4, "O_O_bonds": 0}, "structure_from_the_learned_potentials": {"cell_angstrom": [10.5, 10.5, 29.0], "elements": "O O O O O Si Si O O O O O O O Si O O Si O O O Si Si Si Si O O Si O O O Si O Si O O O O O O O Si O O O Si O Si O O Si Si O O Si O Si O O Si Si O O O Si O Si O O Si O Si O O O O Hf Hf O Hf Hf O O O O O O O O Hf O O Hf Hf O Hf O Hf Hf O O O Hf O Hf Hf O Hf O Hf O O O O Hf O Hf Hf O Hf O Hf O Hf O O O O O O O O O O O O O O O Hf Hf Hf O O Ti Lu Lu O O Lu O Ti O O O O Lu Lu O O O O O Lu O", "tags": "000100001100000111100001011101001111100100100110101111101101001110011110211212212211111222212122211111211222112122121222111211122212112221212112111111111111111111111", "positions_angstrom": [[8.595, 2.858, 5.25], [7.49, 2.323, 7.56], [4.572, 2.184, 7.844], [4.507, 6.168, 12.045], [8.938, 7.068, 8.501], [7.246, 3.088, 6.151], [4.482, 1.883, 6.255], [7.182, 4.684, 6.433], [7.96, 2.958, 11.617], [4.532, 0.066, 9.625], [0.291, 10.341, 7.914], [3.583, 8.041, 5.798], [9.866, 8.601, 6.208], [5.073, 6.066, 6.362], [10.054, 2.414, 5.852], [9.982, 4.792, 11.614], [1.99, 5.368, 12.079], [4.544, 1.681, 9.435], [3.185, 2.078, 10.304], [5.875, 2.416, 5.571], [7.478, 7.368, 6.4], [3.532, 6.531, 6.402], [8.811, 2.454, 8.482], [4.492, 7.786, 11.842], [6.568, 6.095, 6.937], [8.904, 3.778, 9.368], [2.069, 9.342, 10.273], [2.969, 2.112, 11.938], [2.935, 6.519, 7.923], [3.44, 4.89, 9.968], [10.207, 0.818, 5.514], [3.209, 9.513, 6.386], [3.916, 3.52, 12.264], [0.764, 8.922, 11.106], [1.011, 9.72, 12.553], [6.002, 1.92, 12.963], [8.984, 1.145, 9.393], [2.65, 5.409, 5.588], [6.499, 6.269, 8.558], [5.871, 2.172, 10.237], [4.184, 0.282, 6.01], [2.167, 3.931, 6.129], [0.992, 5.692, 9.625], [8.343, 9.506, 8.027], [10.048, 2.59, 7.462], [7.675, 6.809, 9.589], [9.902, 8.979, 15.335], [9.527, 10.202, 8.924], [7.779, 5.627, 10.698], [0.786, 3.398, 5.426], [3.497, 4.973, 11.6], [2.594, 9.814, 13.205], [9.983, 9.494, 10.312], [4.271, 8.071, 10.247], [0.687, 5.796, 11.221], [2.064, 4.099, 7.764], [3.515, 9.319, 9.533], [3.364, 0.586, 12.512], [1.741, 9.798, 5.79], [8.621, 4.247, 10.882], [8.673, 8.107, 7.232], [3.147, 9.31, 7.988], [0.438, 7.385, 11.477], [5.805, 8.544, 12.383], [7.25, 9.106, 11.832], [3.262, 2.797, 5.725], [2.335, 5.307, 8.834], [7.47, 8.17, 10.472], [7.266, 0.208, 11.427], [6.757, 1.785, 11.585], [8.245, 8.94, 13.102], [0.245, 10.005, 6.324], [3.866, 2.79, 23.683], [7.005, 4.775, 17.999], [8.428, 6.419, 16.012], [1.425, 2.789, 23.744], [8.838, 1.013, 19.597], [2.574, 4.539, 23.318], [9.074, 8.038, 21.73], [8.713, 1.865, 16.174], [10.486, 6.288, 22.22], [9.115, 9.794, 23.68], [4.985, 6.178, 19.986], [1.518, 6.463, 15.929], [3.706, 1.74, 15.265], [2.908, 9.856, 20.004], [3.44, 4.39, 14.951], [9.114, 2.793, 23.682], [6.673, 2.791, 23.737], [2.573, 1.038, 23.317], [6.354, 1.041, 21.919], [4.971, 6.444, 16.877], [7.82, 4.54, 23.311], [3.638, 4.568, 19.65], [1.425, 9.787, 23.743], [10.488, 2.79, 22.214], [9.077, 1.047, 21.726], [0.87, 2.78, 18.341], [3.376, 1.223, 19.578], [7.433, 10.024, 19.818], [1.42, 3.973, 16.741], [2.297, 3.032, 19.789], [2.573, 8.037, 23.32], [4.948, 0.857, 18.306], [10.274, 5.639, 16.66], [5.236, 6.291, 22.21], [6.35, 4.541, 21.92], [7.821, 8.04, 23.312], [10.185, 2.701, 20.105], [6.134, 2.767, 18.264], [3.826, 1.041, 21.732], [6.438, 4.906, 14.549], [6.674, 6.291, 23.735], [3.867, 9.793, 23.689], [9.245, 7.951, 19.494], [3.825, 8.045, 21.733], [3.374, 8.075, 19.336], [7.823, 1.041, 23.309], [1.102, 1.04, 21.928], [10.489, 9.788, 22.213], [7.757, 6.482, 19.752], [8.679, 4.662, 19.717], [4.928, 2.819, 20.053], [5.236, 2.79, 22.211], [9.897, 1.482, 17.831], [10.205, 6.301, 20.186], [2.668, 6.081, 18.729], [1.1, 4.541, 21.932], [1.427, 6.288, 23.75], [3.869, 6.291, 23.686], [2.894, 8.788, 17.54], [6.674, 9.791, 23.738], [9.983, 4.491, 18.253], [10.078, 9.79, 19.974], [9.071, 4.546, 21.727], [3.823, 4.545, 21.73], [9.115, 6.29, 23.691], [5.898, 9.626, 16.4], [1.102, 8.035, 21.931], [3.257, 5.394, 16.591], [5.235, 9.792, 22.214], [6.228, 6.768, 18.404], [4.299, 3.958, 17.833], [6.352, 8.042, 21.921], [6.479, 9.908, 18.207], [1.154, 8.487, 16.377], [7.778, 8.65, 15.481], [2.405, 9.762, 14.812], [5.259, 8.57, 18.99], [1.878, 2.73, 14.88], [6.685, 2.87, 16.215], [7.413, 4.795, 15.951], [7.636, 2.856, 19.651], [10.465, 1.597, 15.1], [1.63, 2.432, 12.738], [9.085, 3.938, 15.785], [9.78, 10.431, 13.9], [5.198, 3.118, 14.445], [7.475, 1.073, 17.843], [3.263, 8.423, 12.699], [10.312, 7.414, 17.782], [7.629, 8.323, 17.839], [2.231, 1.269, 17.9], [3.874, 0.022, 16.446], [8.078, 0.363, 15.097]]}, "structure_after_r2SCAN": {"cell_angstrom": [10.5, 10.5, 29.0], "elements": "O O O O O Si Si O O O O O O O Si O O Si O O O Si Si Si Si O O Si O O O Si O Si O O O O O O O Si O O O Si O Si O O Si Si O O Si O Si O O Si Si O O O Si O Si O O Si O Si O O O O Hf Hf O Hf Hf O O O O O O O O Hf O O Hf Hf O Hf O Hf Hf O O O Hf O Hf Hf O Hf O Hf O O O O Hf O Hf Hf O Hf O Hf O Hf O O O O O O O O O O O O O O O Hf Hf Hf O O Ti Lu Lu O O Lu O Ti O O O O Lu Lu O O O O O Lu O", "tags": "000100001100000111100001011101001111100100100110101111101101001110011110211212212211111222212122211111211222112122121222111211122212112221212112111111111111111111111", "positions_angstrom": [[8.595, 2.858, 5.25], [7.49, 2.323, 7.56], [4.572, 2.184, 7.844], [4.46, 6.217, 12.042], [8.938, 7.068, 8.501], [7.246, 3.088, 6.151], [4.482, 1.883, 6.255], [7.182, 4.684, 6.433], [7.937, 2.965, 11.595], [4.501, 0.093, 9.64], [0.291, 10.341, 7.914], [3.583, 8.041, 5.798], [9.866, 8.601, 6.208], [5.073, 6.066, 6.362], [10.054, 2.414, 5.852], [9.956, 4.784, 11.603], [1.932, 5.391, 12.078], [4.519, 1.701, 9.403], [3.128, 2.148, 10.154], [5.875, 2.416, 5.571], [7.478, 7.368, 6.4], [3.532, 6.531, 6.402], [8.811, 2.454, 8.482], [4.5, 7.832, 11.842], [6.568, 6.095, 6.937], [8.874, 3.792, 9.354], [2.045, 9.258, 10.219], [2.877, 2.141, 11.769], [2.935, 6.519, 7.923], [3.432, 4.943, 9.97], [10.207, 0.818, 5.514], [3.209, 9.513, 6.386], [3.795, 3.542, 12.186], [0.736, 8.902, 11.069], [0.99, 9.774, 12.449], [5.891, 2.026, 12.878], [9.004, 1.151, 9.398], [2.65, 5.409, 5.588], [6.499, 6.269, 8.558], [5.825, 2.264, 10.18], [4.184, 0.282, 6.01], [2.167, 3.931, 6.129], [0.976, 5.687, 9.609], [8.343, 9.506, 8.027], [10.048, 2.59, 7.462], [7.665, 6.826, 9.575], [9.855, 9.582, 15.082], [9.527, 10.202, 8.924], [7.779, 5.66, 10.695], [0.786, 3.398, 5.426], [3.445, 5.04, 11.591], [2.567, 9.918, 13.054], [9.951, 9.485, 10.3], [4.302, 8.098, 10.243], [0.64, 5.802, 11.194], [2.064, 4.099, 7.764], [3.515, 9.321, 9.529], [3.332, 0.643, 12.304], [1.741, 9.798, 5.79], [8.59, 4.263, 10.867], [8.673, 8.107, 7.232], [3.147, 9.31, 7.988], [0.382, 7.382, 11.462], [5.833, 8.576, 12.369], [7.222, 9.189, 11.722], [3.262, 2.797, 5.725], [2.335, 5.307, 8.834], [7.429, 8.211, 10.401], [7.14, 0.278, 11.3], [6.676, 1.849, 11.532], [8.302, 9.153, 12.911], [0.245, 10.005, 6.324], [3.724, 3.301, 23.267], [6.911, 5.283, 17.588], [8.327, 6.874, 15.532], [1.282, 3.3, 23.327], [8.757, 1.497, 19.186], [2.431, 5.05, 22.902], [8.932, 8.549, 21.313], [8.594, 2.333, 15.785], [10.343, 6.799, 21.803], [8.972, 10.305, 23.263], [4.81, 6.721, 19.568], [1.388, 6.934, 15.538], [3.509, 2.144, 14.906], [2.884, 10.356, 19.628], [3.372, 4.825, 14.588], [8.972, 3.304, 23.266], [6.53, 3.302, 23.32], [2.43, 1.549, 22.901], [6.211, 1.552, 21.502], [4.858, 6.934, 16.433], [7.677, 5.051, 22.894], [3.504, 5.067, 19.233], [1.282, 10.298, 23.326], [10.345, 3.301, 21.797], [8.934, 1.558, 21.309], [0.752, 3.262, 17.945], [3.269, 1.725, 19.183], [7.492, 10.341, 19.341], [1.306, 4.45, 16.344], [2.178, 3.539, 19.374], [2.431, 8.548, 22.903], [4.868, 1.345, 17.956], [10.152, 6.096, 16.257], [5.093, 6.802, 21.793], [6.207, 5.052, 21.503], [7.678, 8.551, 22.895], [10.093, 3.157, 19.694], [6.045, 3.274, 17.906], [3.684, 1.552, 21.315], [6.359, 5.234, 14.089], [6.531, 6.802, 23.318], [3.724, 10.304, 23.272], [9.031, 8.513, 19.096], [3.682, 8.556, 21.316], [3.304, 8.543, 19.006], [7.68, 1.552, 22.892], [0.959, 1.551, 21.511], [10.346, 10.299, 21.796], [7.571, 7.0, 19.375], [8.55, 5.221, 19.302], [4.813, 3.338, 19.651], [5.093, 3.301, 21.794], [9.795, 1.951, 17.426], [10.014, 6.814, 19.775], [2.536, 6.563, 18.303], [0.957, 5.052, 21.516], [1.284, 6.799, 23.334], [3.727, 6.802, 23.27], [2.79, 9.256, 17.232], [6.532, 10.302, 23.321], [9.864, 4.961, 17.855], [10.034, 10.294, 19.57], [8.928, 5.058, 21.31], [3.68, 5.056, 21.313], [8.972, 6.801, 23.274], [5.808, 10.131, 16.029], [0.959, 8.546, 21.514], [3.15, 5.89, 16.186], [5.093, 10.302, 21.797], [6.101, 7.26, 17.976], [4.196, 4.457, 17.428], [6.209, 8.553, 21.504], [6.369, 10.395, 17.788], [1.024, 8.924, 16.139], [7.77, 9.124, 15.131], [2.362, 10.045, 14.63], [5.17, 9.073, 18.595], [1.758, 3.218, 14.499], [6.59, 3.329, 15.868], [7.312, 5.265, 15.508], [7.541, 3.362, 19.263], [10.367, 2.104, 14.749], [1.465, 2.415, 12.438], [8.976, 4.396, 15.382], [9.781, 10.948, 13.54], [5.101, 3.437, 14.193], [7.37, 1.556, 17.486], [3.273, 8.507, 12.672], [10.107, 7.846, 17.394], [7.494, 8.752, 17.395], [2.128, 1.739, 17.513], [3.741, 0.472, 16.148], [8.006, 0.862, 14.653]]}, "run_times": ["melt and quench of 2 cells with the learned potential PET-MAD, 64 runs (165 atoms): 2,186 to 5,502 s each on 4 vCPUs (AMD EPYC, Intel Xeon).", "r²SCAN relaxation, 128 runs (165 atoms): 105 to 862 s each on 16 vCPUs (AMD EPYC, Intel Xeon).", "HSE06 single point, 4 runs (165 atoms): 472 to 562 s each on 16 vCPUs (AMD EPYC)."]}